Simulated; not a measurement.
{"formula": "BiCrO3", "space_group": "C2/c", "property": "lattice thermal conductivity", "of": {"temperature_K": 300}, "method": {"name": "the phonons' Boltzmann equation with three-phonon, four-phonon and isotope scattering but none by spins, and wave-like tunnelling between branches, on forces from r²SCAN+U", "program": "The DFT code, phono3py 4.13 and FourPhonon 1.3, with our own scripts for the force constants", "known_error": "In our test of r²SCAN near 300 K on 44 crystals that are bonded in three dimensions, it lay typically 13% above single crystals' measured values and 50% above polycrystals', and one in ten was off by a factor of 2. None of those was a metal or a magnet, or held hydrogen."}, "notes": ["The conductivity is a mean over directions, for the perfect lattice as it is at 0 K, whether or not that survives to this temperature.", "The force constants were fitted to the forces in 36 randomly displaced supercells, with Born charges found by perturbation theory with PBEsol+U, on the crystal as relaxed in that, with a U of 2.8 eV on Cr.", "The forces are those of the antiferromagnetic state that was calculated, at 0 K. Heat that the spins carry is left out, and so is their scattering of phonons. That scattering would lower the lattice's part, above all where the spins are disordered. In our test at 300 K, MnF₂, MnO and MnTe, and NiO and Fe₂O₃ with a U, came out at 0.7 to 1.4 times their measured conductivities, but Cr₂O₃ at 3.4 times.", "The strongest bonds set the cubic forces' share, which says little of a loosely held atom.", "The carriers' medians are weighted by the heat that each mode carries, and that of the free path needn't be the product of the other two. These medians follow whichever modes still carry the heat, so more scattering can raise them.", "Branches are counted from the lowest at each wavevector.", "The phonons' mesh has 350 wavevectors, and a listed mode's share of the heat is that of all its equivalent wavevectors together. The modes nearest Γ also stand for the longer waves that the mesh misses, so their shares, and those of the lowest frequencies, depend on the mesh.", "Tunnelling between branches is in the conductivity, and is left out of the shares of the heat and of the medians.", "The grains' walls are taken to scatter every phonon. The values by axis within one grain have the bulk crystal's tunnelling.", "An element's sites are numbered in the order in which the structure lists them.", "The heat capacity and the diffusivity too are the vibrations' alone.", "Wavevectors q are in the reciprocal axes of the conventional cell.", "The vibrations are calculated without spin–orbit coupling, which can shift them with such heavy atoms.", "The remaining notes are on the crystal's structure and ground state.", "The measured crystal that matches it was made under high pressure, and may be only metastable at normal pressure.", "In our tests on oxides, the gap in r²SCAN with a U missed measured ones by 0.5 eV on average, and was about as often too wide as too narrow.", "With spin–orbit coupling a gap in r²SCAN+U is usually too narrow, so it needn't be nearer the real one than the gap without.", "r²SCAN+U can choose the wrong magnetic order, or give one to a crystal that really has none."], "caution": "The crystal's structure or ground state is in some doubt; see the notes after the results.", "structure": {"cell": {"a": 9.49, "b": 5.506, "c": 9.626, "beta": 108.71}, "sites": [["Bi", "8f", 0.1333, 0.2098, 0.6308], ["Cr", "4c", 0.25, 0.25, 0], ["Cr", "4e", 0, 0.2391, 0.25], ["O", "8f", 0.0861, 0.1968, 0.0863], ["O", "8f", 0.1449, 0.0238, 0.8419], ["O", "8f", 0.1543, 0.4718, 0.3668]], "relaxed_in": "r²SCAN+U (U = 1 eV on Cr)", "starting_structure": "a measured one from the Crystallography Open Database"}, "values": {"conductivity_W_per_m_K": 3.6, "conductivity_by_axis_W_per_m_K": {"a": 3.7, "b": 3.8, "c": 3.1}, "principal_conductivities_W_per_m_K": [3.1, 3.8, 3.9], "isotopically_pure_conductivity_W_per_m_K": 3.6, "conductivity_in_100_nm_grains_W_per_m_K": 2.5, "conductivity_by_axis_within_one_100_nm_grain_W_per_m_K": {"a": 2.5, "b": 2.7, "c": 2.2}, "frequency_below_which_heat_is_carried_in_100_nm_grains_cm-1": {"50%": 65, "90%": 284}, "percent_of_heat_by_the_lowest_three_branches_in_100_nm_grains": 49, "lattice_thermal_diffusivity_mm2_per_s": 1.3, "isochoric_heat_capacity_MJ_per_m3_K": 2.76, "heat_carriers": {"median_free_path_nm": 38, "median_speed_km_per_s": 2.5, "median_lifetime_ps": 16, "percent_of_heat_capacity_that_carries_half_the_heat": 0.43}, "frequency_below_which_heat_is_carried_cm-1": {"50%": 45, "90%": 242}, "percent_of_heat_by_frequency_cm-1": {"0 to 50": 54, "50 to 100": 21, "100 to 150": 6, "150 to 200": 5, "200 to 250": 4, "250 to 300": 3, "300 to 350": 3, "over 350": 3}, "percent_of_heat_by_branch": {"1": 22, "2": 25, "3": 17, "4": 2, "5": 3, "6": 2, "7 to 60": 28}, "modes_that_carry_the_most_heat": [{"branch": 3, "at": "q = (1/5, 0, 0)", "equivalent_wavevectors": 2, "frequency_cm-1": 40, "speed_km_per_s": 5.0, "lifetime_ps": 34, "percent_of_heat": 4.5}, {"branch": 1, "at": "q = (0, 1/7, 0)", "equivalent_wavevectors": 2, "frequency_cm-1": 25, "speed_km_per_s": 2.8, "lifetime_ps": 77, "percent_of_heat": 4.0}, {"branch": 3, "at": "q = (0, 0, 1/5)", "equivalent_wavevectors": 2, "frequency_cm-1": 40, "speed_km_per_s": 5.2, "lifetime_ps": 24, "percent_of_heat": 3.3}, {"branch": 3, "at": "q = (0, 1/7, 0)", "equivalent_wavevectors": 2, "frequency_cm-1": 41, "speed_km_per_s": 3.9, "lifetime_ps": 31, "percent_of_heat": 3.2}, {"branch": 2, "at": "q = (1/5, 0, −1/5)", "equivalent_wavevectors": 2, "frequency_cm-1": 25, "speed_km_per_s": 2.8, "lifetime_ps": 68, "percent_of_heat": 2.9}, {"branch": 1, "at": "q = (0, 1/7, 1/5)", "equivalent_wavevectors": 4, "frequency_cm-1": 32, "speed_km_per_s": 2.6, "lifetime_ps": 39, "percent_of_heat": 2.9}, {"branch": 2, "at": "q = (1/5, 1/7, 0)", "equivalent_wavevectors": 4, "frequency_cm-1": 33, "speed_km_per_s": 2.5, "lifetime_ps": 36, "percent_of_heat": 2.4}, {"branch": 2, "at": "q = (1/5, 0, 0)", "equivalent_wavevectors": 2, "frequency_cm-1": 23, "speed_km_per_s": 3.0, "lifetime_ps": 50, "percent_of_heat": 2.4}], "heat_capacity_weighted_anharmonic_linewidth_percent_of_frequency": 2.6, "cubic_forces_at_classical_thermal_displacements_percent_of_harmonic": 14, "four_phonon_percent_of_heat_carrying_phonons_scattering": 11, "tunnelling_percent_of_conductivity": 13}, "ground_state": {"method": "r²SCAN+U", "program": "dft", "energy_above_hull_meV_per_atom": 20, "magnetic_order": "antiferromagnetic"}, "notes_on_the_results": {"notes": ["The direction of the lowest principal value lies 8° from c.", "The conductivity would be 12% higher without four-phonon scattering, and 1% lower in the relaxation-time approximation.", "Our own correction for the longest sound waves, which phono3py's mesh samples poorly, gives 16% of the conductivity.", "Tunnelling isn't calculated again for the mean values without four-phonon scattering, with one isotope of each element and in grains, but is held at 0.48 W/(m K).", "By the fitted force constants, the lowest optical mode at Γ is 58 cm⁻¹, with 81% of its kinetic energy on Bi and 14% on O; and the lowest mode of the waves that double the cell, at the zone-boundary point q = (1, 0, 0), is 36 cm⁻¹, with 55% of its kinetic energy on O (27% on O3 and 25% on O2) and 45% on Bi. Under 40 cm⁻¹ the fit can be off by tens of cm⁻¹, and can hide a weak instability.", "A separate calculation of its harmonic spectrum, by frozen waves, found no imaginary mode at its own wavevectors.", "The remaining notes are on the crystal's structure and ground state.", "The ground state's band edges weren't searched for again with spin–orbit coupling, so its gap with that may be too wide."]}, "run_times": {"this_property": ["Drawing of randomly displaced supercells: 3 s on 4 vCPUs (Intel Xeon).", "r²SCAN+U single point, 40 runs (spin-polarised): from 46 s (200 atoms, 1 k-point) to 4.2 min (200 atoms, 4 k-points) on 16 vCPUs, summing to 62 min.", "PBEsol+U single point, 2 runs (40 atoms, spin-polarised): 20 s (24 k-points) and 28 s (80 k-points) on 16 vCPUs (AMD EPYC).", "PBEsol+U relaxation (40 atoms, 24 k-points, spin-polarised, 6 steps): 22 s on 16 vCPUs (AMD EPYC).", "PBEsol+U single point with band energies, 2 runs (40 atoms, 80 k-points, spin-polarised): 45 s (bands at 24 k-points) and 71 s (bands at 73 k-points) on 16 vCPUs (AMD EPYC).", "PBEsol+U DFPT permittivity and Born charges with their ground state (40 atoms, 32 k-points, 256-point k-mesh for the field's response in a reduced basis, spin-polarised): 16 min on 32 vCPUs (AMD EPYC).", "phono3py and FourPhonon, phonon Boltzmann transport with three-phonon scattering and randomly sampled four-phonon processes, after a fit of force constants to given forces (20 atoms, 350 three-phonon q-points): 5.9 min on 16 vCPUs (AMD EPYC).", "Together these used 28 vCPU-hours."]}}